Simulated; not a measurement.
{"formula": "SrH2", "space_group": "P6_3/mmc", "property": "relaxed structure and formation energy", "method": {"name": "r²SCAN", "program": "dft", "known_error": "On compounds other than oxides and halides in our tests, it missed measured formation enthalpies by 0.06 eV per atom and volumes by 1.6% on average. Its competing phases and elements may have used one too. Put on one zero, their energies agreed within 0.13 meV per atom in nine of ten, but about one magnetic run in fifty ended in another state."}, "notes": ["A learned potential took the relaxation's first steps, and DFT finished it. No distortion of lower symmetry was looked for, except any that an order of spins or orbitals brings, so the crystal may be unstable against one.", "The hull is built from a list of measured and predicted phases of these elements, in the same method. Most of those were relaxed by a learned potential and then loosely by DFT, which in a few left the potential's cell as it was.", "The formation energy leaves out zero-point energy, which matters with so much hydrogen.", "A label such as H1 counts that element's sites, in the structure's order.", "The formation energy is relative to fcc Sr (ferromagnetic in r²SCAN, unlike the real metal; the moments lower that metal by about 8 meV per Sr atom) and H₂ molecules.", "A real form can lie above another if it is made at high pressure or temperature. DFT can also misrank two forms, as r²SCAN puts rutile above anatase, and hcp Co above bcc.", "The gap in r²SCAN is typically 20 to 30% too narrow, by our tests."], "values": {"formation_energy_eV_per_atom": -0.616, "energy_above_hull_meV_per_atom": 45, "cohesive_energy_eV_per_atom": 2.77, "band_gap_eV": 1.82, "gap_is_direct": false, "least_direct_gap_eV": 3.51, "density_g_per_cm3": 3.58, "volume_Å3_per_atom": 13.87, "magnetic_order": "none", "dimensions_of_bonding": 3, "is_polar": false, "nearest_neighbours_Å": {"Sr–H": 2.37}, "neighbours": {"Sr": "11 H (3 at 2.37, 6 at 2.77 and 2 at 2.85 Å)", "H1": "6 Sr at 2.77 Å", "H2": "5 Sr (3 at 2.37 and 2 at 2.85 Å)"}, "shortest_distances_of_other_pairs_Å": {"Sr–Sr": 3.71}, "lowest_mixture_of_other_formulas": [{"formula": "H2", "share_of_atoms": 0.556}, {"formula": "Sr3H", "space_group": "Fd-3m", "share_of_atoms": 0.444, "formation_energy_eV_per_atom": -0.198, "structure_is_from": "Alexandria"}], "energy_above_that_mixture_meV_per_atom": -528}, "measured": ["The measured bulk modulus is 42.4 GPa, extrapolated to zero pressure from above about 7 GPa, at room temperature, by x-ray diffraction under compression, on a powder (Nakano et al., Science and Technology of Advanced Materials, 2026).", "Measured on SrH2 (Pnma): cohesive energy 2.69 eV per atom.", "Measured on SrH2 (distorted PbCl2 type, Pnma): density 3.27 g/cm³.", "Measured on SrH2 (orthorhombic, Pnma): density 3.26 g/cm³.", "Measured on SrH2 (distorted PbCl2 type, Pnma): formation enthalpy -42.3 kcal/mol, or -0.611 eV/atom.", "Measured on SrH2 (Pnma): formation enthalpy -177 kJ/mol.", "Measured on SrH2 (orthorhombic, Pnma): formation enthalpy -176.8 kJ/mol.", "Measured on SrH2 (Pnma): volume 14.93 Å³/atom (293 K, diffraction)."], "structure": {"cell": {"a": 4.107, "c": 5.698}, "sites": [["Sr", "2c", "1/3", "2/3", 0.25], ["H", "2a", 0, 0, 0], ["H", "2d", "1/3", "2/3", 0.75]], "relaxed_in": "r²SCAN", "before_relaxation": {"source": "a calculated one from the Materials Project", "space_group": "P6_3/mmc", "cell": {"a": 4.122, "c": 5.677}, "sites": [["Sr", "2c", "1/3", "2/3", 0.25], ["H", "2a", 0, 0, 0], ["H", "2d", "1/3", "2/3", 0.75]]}}, "notes_on_the_results": {"notes": ["Through its 11 H, Sr shares faces with 12 Sr, and corners with 8 Sr.", "The crystal lies 45 meV per atom above another structure of this formula, a measured one (COD 4030810) in space group Pnma. That structure has a formation energy of −0.661 eV per atom and 14.9 Å³ per atom, and is listed with 12 atoms in its primitive cell. On its own mesh of k-points, that structure's gap is 3.7 eV in r²SCAN.", "The relaxed crystal is itself among the listed phases, one from the Materials Project, and the Materials Project or the COD lists a sample in its space group.", "No moments survive from a start with parallel spins.", "The band gap is indirect, from Γ to H. The least direct gap lies at a point near k = (0, 0, 0.21). Here k is in the reciprocal axes of the conventional cell."]}, "run_times": {"relaxation_and_ground_state": ["The learned potential PET-MAD, first guess at the structure, which DFT may not use (6 atoms): 15 s on 4 vCPUs (AMD EPYC).", "r²SCAN single point (6 atoms, 144 k-points, spin-polarised): 6 s on 4 vCPUs (AMD EPYC).", "r²SCAN relaxation, 2 runs (6 atoms): 7 s (144 k-points, 6 steps) and 7 s (567 k-points, 4 steps) on 4 vCPUs (AMD EPYC).", "r²SCAN single point with band energies, 2 runs (6 atoms, 144 k-points): 5 s (bands at 18 k-points) and 8 s (bands at 79 k-points) on 4 vCPUs (AMD EPYC).", "Together these used 3.2 vCPU-minutes."]}}